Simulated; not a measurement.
{"series": "Competing phases: rutile TiO₂ with n times 1 La for Ti and 1 Sb for Ti, in the lowest arrangement found, stress-free", "what_changes": "the share", "about": "These values are gathered from the members' own records, and the series may have further members that aren't given here. A pair of members is compared in the methods that have both. The methods disagree on it if two put it in opposite orders, each by more than any stated margin, and it's otherwise too close to tell if one is within that margin. Signs are counted likewise. A percentage is null where the mean size is within the margin. Agreement between methods doesn't show that they're right.", "quantities": [{"quantity": "the anatase phase's energy over the rutile one's, in meV per formula unit", "methods_and_checks": [{"for": ["n = 0"], "about": "DFT in VASP at 0 K, in small ordered cells, from structures that the learned potential PET-MAD proposed. Each functional has its own relaxations, but for HSE06, which is on the r²SCAN+rVV10 structures. Of the checks against measurements that bear on such cells, r²SCAN+rVV10 passed none and missed 1, as the members' records say. Every method here puts undoped anatase, brookite and α-PbO₂-type TiO₂ below rutile, though all three are measured to lie above it."}, {"for": ["n = 1 in 16 formula units, Ti₁₄LaSbO₃₂", "n = 1 in 8 formula units, Ti₆LaSbO₁₆"], "about": "DFT in VASP at 0 K, in small ordered cells, from structures that the learned potential PET-MAD proposed. Each functional has its own relaxations, but for HSE06, which is on the r²SCAN+rVV10 structures. Of the checks against measurements that bear on such cells, r²SCAN+rVV10 passed none and missed 1, as the members' records say. A doped cell is one arrangement in one shape of cell, either of which can decide the sign of a change. Every method here puts undoped anatase, brookite and α-PbO₂-type TiO₂ below rutile, though all three are measured to lie above it."}], "members": [{"member": "n = 0", "r²SCAN+rVV10": -4.3, "PBEsol": -62.8, "LDA": -34.6, "HSE06": -91.3}, {"member": "n = 1 in 16 formula units, Ti₁₄LaSbO₃₂", "note": "As the cell repeats, its added Sb and La atoms form endless rows of sites under 4.7 Å apart. The rutile cell is partly rebuilt, since its framework has 2 bonds that the ideal phase lacks. ", "r²SCAN+rVV10": 23.4, "PBEsol": -39.8, "LDA": -7.2, "HSE06": -72.5}, {"member": "n = 1 in 8 formula units, Ti₆LaSbO₁₆", "note": "As the cell repeats, its added Sb and La atoms form endless sheets of sites under 4.7 Å apart. The rutile cell is partly rebuilt, since its framework has 2 bonds that the ideal phase lacks. The functionals end in different forms of the rutile cell, whose framework's bonds number 48 in r²SCAN+rVV10, 44 in PBEsol and 48 in the LDA.", "r²SCAN+rVV10": -9.9, "PBEsol": -53.9, "LDA": -34.3, "HSE06": -94.4}], "agreement": {"margin": 1.5, "all methods": {"on_each_member's_sign": {"agree": 2, "disagree": 1}, "on_each_pair's_order": {"agree": 2, "disagree": 1}}, "PBEsol against r²SCAN+rVV10": {"on_each_member's_sign": {"agree": 2, "disagree": 1}, "on_each_pair's_order": {"agree": 2, "disagree": 1}, "mean_difference": -55.2, "mean_absolute_difference_as_percent_of_the_mean_size": 440.7, "mean_absolute_difference_in_changes_between_members_as_percent_of_their_mean_size": 57.7}, "LDA against r²SCAN+rVV10": {"on_each_member's_sign": {"agree": 2, "disagree": 1}, "on_each_pair's_order": {"agree": 2, "disagree": 0, "too_close_to_tell": 1}, "mean_difference": -28.4, "mean_absolute_difference_as_percent_of_the_mean_size": 226.9, "mean_absolute_difference_in_changes_between_members_as_percent_of_their_mean_size": 18.6}, "HSE06 against r²SCAN+rVV10": {"on_each_member's_sign": {"agree": 2, "disagree": 1}, "on_each_pair's_order": {"agree": 3, "disagree": 0}, "mean_difference": -89.1, "mean_absolute_difference_as_percent_of_the_mean_size": 711.2, "mean_absolute_difference_in_changes_between_members_as_percent_of_their_mean_size": 34.2}}}, {"quantity": "the α-PbO₂-type phase's energy over the rutile one's, in meV per formula unit", "methods_and_checks": [{"for": ["n = 0"], "about": "DFT in VASP at 0 K, in small ordered cells, from structures that the learned potential PET-MAD proposed. Each functional has its own relaxations, but for HSE06, which is on the r²SCAN+rVV10 structures. Of the checks against measurements that bear on such cells, r²SCAN+rVV10 passed none and missed 1, as the members' records say. Every method here puts undoped anatase, brookite and α-PbO₂-type TiO₂ below rutile, though all three are measured to lie above it."}, {"for": ["n = 1 in 16 formula units, Ti₁₄LaSbO₃₂", "n = 1 in 8 formula units, Ti₆LaSbO₁₆"], "about": "DFT in VASP at 0 K, in small ordered cells, from structures that the learned potential PET-MAD proposed. Each functional has its own relaxations, but for HSE06, which is on the r²SCAN+rVV10 structures. Of the checks against measurements that bear on such cells, r²SCAN+rVV10 passed none and missed 1, as the members' records say. A doped cell is one arrangement in one shape of cell, either of which can decide the sign of a change. Every method here puts undoped anatase, brookite and α-PbO₂-type TiO₂ below rutile, though all three are measured to lie above it."}], "members": [{"member": "n = 0", "r²SCAN+rVV10": -26.6, "PBEsol": -22.4, "LDA": -28.5, "HSE06": -6.2}, {"member": "n = 1 in 16 formula units, Ti₁₄LaSbO₃₂", "note": "As the cell repeats, its added Sb and La atoms form endless rows of sites under 4.7 Å apart. The rutile cell is partly rebuilt, since its framework has 2 bonds that the ideal phase lacks. The α-PbO₂-type cell is partly rebuilt, since its framework has 2 bonds that the ideal phase lacks.", "r²SCAN+rVV10": -62.3, "PBEsol": -53.6, "LDA": -62.9, "HSE06": -43.8}, {"member": "n = 1 in 8 formula units, Ti₆LaSbO₁₆", "note": "As the cell repeats, its added Sb and La atoms form endless sheets of sites under 4.7 Å apart. The rutile cell is partly rebuilt, since its framework has 2 bonds that the ideal phase lacks. The functionals end in different forms of the rutile cell, whose framework's bonds number 48 in r²SCAN+rVV10, 44 in PBEsol and 48 in the LDA. The α-PbO₂-type cell is partly rebuilt, since its framework has 4 bonds that the ideal phase lacks.", "r²SCAN+rVV10": -93.4, "PBEsol": -70.4, "LDA": -112.5, "HSE06": -40.8}], "agreement": {"margin": 1.5, "all methods": {"on_each_member's_sign": {"agree": 3, "disagree": 0}, "on_each_pair's_order": {"agree": 2, "disagree": 1}}, "PBEsol against r²SCAN+rVV10": {"on_each_member's_sign": {"agree": 3, "disagree": 0}, "on_each_pair's_order": {"agree": 3, "disagree": 0}, "mean_difference": 12.0, "mean_absolute_difference_as_percent_of_the_mean_size": 19.7, "mean_absolute_difference_in_changes_between_members_as_percent_of_their_mean_size": 28.1}, "LDA against r²SCAN+rVV10": {"on_each_member's_sign": {"agree": 3, "disagree": 0}, "on_each_pair's_order": {"agree": 3, "disagree": 0}, "mean_difference": -7.2, "mean_absolute_difference_as_percent_of_the_mean_size": 11.8, "mean_absolute_difference_in_changes_between_members_as_percent_of_their_mean_size": 27.7}, "HSE06 against r²SCAN+rVV10": {"on_each_member's_sign": {"agree": 3, "disagree": 0}, "on_each_pair's_order": {"agree": 2, "disagree": 1}, "mean_difference": 30.5, "mean_absolute_difference_as_percent_of_the_mean_size": 50.2, "mean_absolute_difference_in_changes_between_members_as_percent_of_their_mean_size": 51.0}}}]}